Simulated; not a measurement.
{"formula": "Gd(SO3)F", "space_group": "P2_1/m", "property": "magnetic ground state among collinear orders", "method": {"name": "r²SCAN", "program": "dft", "known_error": "On compounds whose moments are Gd's in our tests, it told rightly whether a magnet has a net moment or is an antiferromagnet in 74 of 88, and gave a net moment to 14 of the 68 antiferromagnets. Its competing phases and elements may have used any of our builds. Put on one zero, their energies agreed within 0.13 meV per atom in nine of ten, but about one magnetic run in fifty ended in another state."}, "notes": ["The moments are spins alone, and a site's is that within a sphere whose radius is about 0.4 of its atom's shortest bond.", "The gap in r²SCAN is typically 20 to 30% too narrow, by our tests."], "caution": "Some of these results are doubtful; see the notes after them.", "values": {"magnetic_order": "ferromagnetic", "kind_of_order_is_decided_in_this_method": false, "net_moment_μB_per_formula_unit": 7.0, "magnetisation_T": 0.81, "site_moments_μB": {"Gd": 6.84}, "list_of_orders": [{"order": "spins opposed in all of the Gd–Gd pairs at 3.97 Å, all at 4.46 Å and none at 6.48 Å", "energy_meV_per_magnetic_atom": -0.2}, {"order": "spins opposed in half of the Gd–Gd pairs at 3.97 Å, all at 4.46 Å and none at 6.48 Å", "energy_meV_per_magnetic_atom": -0.2}, {"order": "spins opposed in half of the Gd–Gd pairs at 3.97 Å, all at 4.46 Å and all at 6.48 Å", "energy_meV_per_magnetic_atom": -0.2}, {"order": "spins opposed in none of the Gd–Gd pairs at 3.97 Å, all at 4.46 Å and all at 6.48 Å", "energy_meV_per_magnetic_atom": -0.2}, {"order": "parallel spins", "energy_meV_per_magnetic_atom": 0}]}, "structure": {"cell": {"a": 4.458, "b": 6.99, "c": 6.482, "beta": 95.27}, "sites": [["Gd", "2e", 0.0359, 0.25, 0.1454], ["S", "2e", 0.8291, 0.25, 0.6666], ["O", "2e", 0.0401, 0.25, 0.4987], ["O", "4f", 0.0623, 0.5827, 0.1849], ["F", "2e", 0.5336, 0.25, 0.1428]], "relaxed_in": "r²SCAN", "starting_structure": "a calculated one, made by putting other elements into a structure from the Materials Project or the Crystallography Open Database and relaxing it with the learned potential PET-OMat"}, "ground_state": {"method": "r²SCAN", "program": "dft", "energy_above_hull_meV_per_atom": 86}, "notes_on_the_results": {"notes": ["By their coarse meshes of k-points, the list's energies can be several meV off.", "The lowest orders that were compared lie within 1 meV per magnetic atom of each other, so in this method the crystal would order only below about 10 K, if at all, unless other pairs of spins couple more strongly.", "The magnetic order is undecided, since the lowest states are too close to rank with confidence. One of them has opposed spins and no net moment, and the values are for another. The pairs that F bridges at over 140° are Gd–F–Gd at 4.46 Å (179°).", "No state is clearly lower than this one, of those found from 12 collinear starts. The list's distances and energies, per Gd, are from rougher runs with fewer k-points, on the structure relaxed from parallel spins. With the two compared states relaxed and with the full k-points, the lowest of them lies 0.1 meV per Gd below this state, which is too little to count. In the rougher runs, an opposed order at −0.2 meV per Gd has a gap in r²SCAN that is 0.05 eV wider than parallel spins'. The list leaves out further states, from −0.2 up."]}}